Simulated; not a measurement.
{"formula": "Cs3LaPu2Se6", "space_group": "C2/m", "property": "relaxed structure and formation energy", "method": {"name": "r²SCAN+rVV10", "program": "dft", "known_error": "On compounds of Pa to Cm in our tests, with or without rVV10, it missed over 50 measured formation enthalpies by 0.07 to 0.08 eV per atom and 147 volumes by 2.2% on average. Its competing phases and elements may have used any of our builds. Put on one zero, their energies agreed within 0.13 meV per atom in nine of ten, but about one magnetic run in fifty ended in another state."}, "notes": ["A learned potential took the relaxation's first steps, and DFT finished it. No distortion of lower symmetry was looked for, except any that an order of spins or orbitals brings, so the crystal may be unstable against one.", "The hull is built from a list of measured and predicted phases of these elements, in the same method. Most of those were relaxed by a learned potential and then loosely by DFT, which in a few left the potential's cell as it was.", "In our tests the cohesive energies of Th to Cm missed by up to 1 eV per atom.", "The density takes Pu's mass number as 244.", "A label such as Cs1 counts that element's sites, in the structure's order.", "The formation energy is relative to bcc Cs, double hcp La, distorted δ-Pu (not its usual form, antiferromagnetic in r²SCAN+rVV10, unlike the real metal) and trigonal Se.", "Our list of phases has no other structure of this formula, so none was compared.", "A partly filled 5f shell has several states in r²SCAN, and a calculation can end in one that is up to 0.1 eV per atom above the lowest, with another gap and another ranking of the magnetic orders.", "The moments on plutonium are the spins alone, without the orbital moment, which opposes the spin and is usually as large or larger. The real moments on plutonium, and their order, may be quite different, or they may vanish. With five 5f electrons plutonium's real moment is about 1 μB at most, and with six it is zero, so a larger spin here doesn't mean a larger real moment.", "Plutonium has no stable isotope, so this crystal is radioactive.", "Its gap is called direct or indirect in the zone of the magnetic cell, which is 4 times as large as the crystal's primitive cell and folds its bands. r²SCAN puts the filled 5f levels of plutonium too high and the empty ones too low, so the real gap may be much wider than r²SCAN's.", "r²SCAN+rVV10 can choose the wrong magnetic order, or give one to a crystal that really has none."], "caution": "Some of these results are doubtful; see the notes after them.", "values": {"formation_energy_eV_per_atom": -1.917, "energy_above_hull_meV_per_atom": 3, "cohesive_energy_eV_per_atom": 4.43, "band_gap_eV": 0.89, "gap_is_direct": true, "least_direct_gap_eV": 0.89, "density_g_per_cm3": 6.03, "volume_Å3_per_atom": 34.39, "magnetic_order": "antiferromagnetic", "kind_of_order_is_decided_in_this_method": false, "net_moment_μB_per_formula_unit": 0.0, "dimensions_of_bonding": 3, "is_polar": false, "nearest_neighbours_Å": {"Pu–Se": 2.95, "La–Se": 3.02, "Cs–Se": 3.57}, "neighbours": {"Cs1": "6 Se (2 at 3.57 and 4 at 3.62 Å)", "Cs2": "6 Se (2 at 3.58, 2 at 3.61 and 2 at 3.62 Å)", "La": "6 Se at 3.02 Å [LaSe₆ octahedron, angles 85 to 95°]", "Pu": "6 Se (4 at 2.95 and 2 at 2.96 Å) [PuSe₆ octahedron, angles 84 to 94°]", "Se1": "2 Pu at 2.95 Å, 1 La at 3.02 Å and 3 Cs (1 at 3.57 and 2 at 3.61 Å)", "Se2": "2 Pu at 2.95 and 2.96 Å, 1 La at 3.02 Å and 3 Cs (1 at 3.58 and 2 at 3.62 Å)"}, "lowest_mixture_of_other_formulas": [{"formula": "CsPuSe2", "space_group": "P6_3/mmc", "share_of_atoms": 0.667, "formation_energy_eV_per_atom": -1.832, "structure_is_from": "Alexandria"}, {"formula": "CsLaSe2", "space_group": "R-3m", "share_of_atoms": 0.333, "formation_energy_eV_per_atom": -2.095, "structure_is_by_analogy": true}], "energy_above_that_mixture_meV_per_atom": 3}, "structure": {"cell": {"a": 7.581, "b": 13.129, "c": 8.67, "beta": 106.97}, "sites": [["Cs", "2a", 0, 0, 0], ["Cs", "4g", 0, 0.3352, 0], ["La", "2d", 0, 0.5, 0.5], ["Pu", "4h", 0, 0.1668, 0.5], ["Se", "4i", 0.2231, 0, 0.6893], ["Se", "8j", 0.2334, 0.3299, 0.6901]], "relaxed_in": "r²SCAN+rVV10", "before_relaxation": {"source": "a calculated one from the Alexandria database", "space_group": "C2/m", "cell": {"a": 7.621, "b": 13.199, "c": 8.732, "beta": 106.92}, "sites": [["Cs", "2a", 0, 0, 0], ["Cs", "4g", 0, 0.3352, 0], ["La", "2d", 0, 0.5, 0.5], ["Pu", "4h", 0, 0.1668, 0.5], ["Se", "4i", 0.2194, 0, 0.6859], ["Se", "8j", 0.2336, 0.3287, 0.6868]]}}, "notes_on_the_results": {"notes": ["The lowest orders lie so close that the rougher and the final runs rank them differently, so the kind of order isn't decided.", "Through its 6 Se, La shares edges with 6 Pu. Through its 6 Se, Pu shares edges with 3 La and 3 Pu. That count leaves out Cs.", "In its magnetic order, a distortion shifts atoms by up to 0.02 Å, which is averaged out in the structure that is given.", "A further run with spin–orbit coupling didn't finish."]}, "run_times": {"relaxation_and_ground_state": ["The learned potential PET-OMat, first guess at the structure, which DFT may not use (12 atoms): 7 s on 4 vCPUs (AMD EPYC).", "r²SCAN+rVV10 single point (12 atoms, 3×3×3 k-mesh, spin-polarised): 3.2 min on 4 vCPUs (Intel Xeon).", "r²SCAN+rVV10 single point, 18 runs (spin-polarised): from 34 s (12 atoms, 48 k-points, light settings) to 24 min (48 atoms, 40 k-points) on 16 vCPUs, summing to 55 min.", "r²SCAN+rVV10 relaxation, 3 runs (spin-polarised): from 2.5 min (12 atoms, 48 k-points, 5 steps) to 44 min (48 atoms, 12 k-points, 4 steps) on 16 vCPUs (Intel Xeon), summing to 51 min.", "r²SCAN+rVV10 single point with band energies, 3 runs (48 atoms, spin-polarised): from 12 min (8 k-points, bands at 11 k-points) to 43 min (40 k-points, bands at 63 k-points) on 16 vCPUs (Intel Xeon), summing to 91 min.", "r²SCAN+rVV10+SOC single point with band energies, with its SCF unconverged (48 atoms, 8 k-points, bands at 11 k-points): 4.5 h on 16 vCPUs (Intel Xeon).", "r²SCAN+rVV10+SOC single point with band energies, unfinished (48 atoms, 8 k-points, bands at 11 k-points): 5.0 h on 16 vCPUs (Intel Xeon).", "Together these used 204 vCPU-hours."]}}